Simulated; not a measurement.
{"reaction": "Ti(OtBu)4 + H2 → TiH(OtBu)3 + tBuOH", "what": "Exchange of OtBu in tetrakis(tert-butoxo)titanium with H2, in the gas", "ligands": {"OtBu": "tert-butoxo"}, "about": "Each species is calculated as one uncharged molecule in vacuum, in its lowest form found, whatever its form in a real solid, liquid or vapour. Molecules are chosen to fill series, and some have never been made.", "series": ["Exchange of X in TiX4 with H2, in the gas", "Exchange of OtBu in Ti(OtBu)4 with a co-reactant, in the gas"], "method": {"program": "The DFT code, in Gaussian basis sets, with all electrons and scalar relativity (X2C).", "structures": "Shapes, conformers and spins were searched with the learned potential OrbMol-v2. The lowest few of each spin were then relaxed in PBE0-D3(BJ), which also gave the harmonic vibrations. That used x2c-TZVPPall on C and H, and the energies' basis on other atoms.", "energies": "Single points on those structures, each with a search for lower electronic states, in x2c-TZVPPall (quadruple zeta from K on) with added diffuse functions, and with no counterpoise correction. Open shells are unrestricted, and so is a singlet where that lowers it. Each species has the spin that is lowest in ωB97M-V, which is the main method. ωB97M(2) is a double hybrid.", "thermal_terms": "An ideal gas at 1 bar, of rigid rotors with PBE0-D3(BJ)'s unscaled harmonic vibrations. The entropy of modes under about 100 cm⁻¹ is damped by Grimme's formula. Only one conformer counts, so entropies and free energies of floppy molecules are rough. All the methods share these terms, and the spin–orbit shift.", "charges_and_bond_orders": "Intrinsic charges and spin populations come from the DFT code's own form of intrinsic atomic orbitals, and bond orders are Wiberg–Mayer indices in similar orbitals.", "spin_orbit_coupling": "Only degenerate radicals' first-order lowering is counted, from their PBE0 orbitals, or for a free atom from the DFT code's built-in PBE atom."}, "check_against_measurements": "This reaction counts as unchecked, as the check had too few cases like it. On 30 measured exchange enthalpies (nearly all the mean, per ligand, of replacing all of a centre's halides, methyls or hydrides with HF or water), ωB97M-V is off by a mean of 5 kJ/mol (11%), and passes the marks that were set beforehand.", "check_of_the_search": "Of 139 random reactions that were searched again, with 2.5 times the effort and other random starts, 0 of 263 species and 2 of 32 saddles came out over 4 kJ/mol lower. The largest fall in a barrier was 41 kJ/mol (13%). The reaction enthalpies moved by a mean of 0.1 kJ/mol (0.04%). That leaves out 1 whose repeat hadn't ended.", "products_less_reactants": {"enthalpy_at_298_K_kJ_per_mol": {"ωB97M-V": 139.3, "PBE0-D3(BJ)": 141.1, "r²SCAN-D4": 155.0, "ωB97M(2)": 147.4}, "agreement": "The 4 values agree on its sign. They span 16 kJ/mol, or 11% of ωB97M-V's.", "its_parts_kJ_per_mol": {"ωB97M-V electronic energy": 128.8, "spin–orbit shift": 0.0, "PBE0-D3(BJ) zero-point energy": 17.7, "heating to 298 K": -7.3}, "PBE0-D3(BJ)_entropy_at_298_K_J_per_mol_K": 58, "ωB97M-V_Gibbs_energy_at_1_bar_kJ_per_mol": {"298 K": 122, "500 K": 108, "700 K": 95}, "D3(BJ)_dispersion's_part_of_PBE0's_value_kJ_per_mol": 20.3}, "barrier": {"path": "One step, in the reactant's spin, in which one molecule of the co-reactant binds to the centre, and passes a hydrogen to the leaving ligand's donor atom. No other mechanism was searched, and one may be faster.", "search": "It's the lowest found in 48 tries with the learned potential OrbMol-v2, refined in PBE0-D3(BJ). Only the potential's own saddle, which lies close by, was followed downhill to both sides.", "check_against_measurements": "This kind of step is unchecked, as the check had no such case. A check on 9 measured activation energies (of β-hydride elimination from alkyls of B, Al and Ga, and of the decay of SiH4, Si2H6 and GeH4) missed its marks, as only 5 gave a saddle in PBE0. With ωB97M-V added for such saddles, 9 of the same cases give one, and ωB97M-V is off by a mean of 10 kJ/mol (6.3%), and most on Si2H6, whose saddle lies under its products. Its changes between like molecules are 83% off, and too few are clear for a verdict.", "from_the_separate_reactants_to_the_saddle_without_tunnelling": {"enthalpy_at_298_K_kJ_per_mol": {"ωB97M-V": 150.3, "PBE0-D3(BJ)": 140.3, "r²SCAN-D4": 141.6, "ωB97M(2)": 151.2}, "agreement": "The 4 values agree on its sign. They span 11 kJ/mol, or 7% of ωB97M-V's.", "its_parts_kJ_per_mol": {"ωB97M-V electronic energy": 147.9, "spin–orbit shift": 0.0, "PBE0-D3(BJ) zero-point energy": 10.5, "heating to 298 K": -8.1}, "PBE0-D3(BJ)_entropy_at_298_K_J_per_mol_K": -132, "ωB97M-V_Gibbs_energy_at_1_bar_kJ_per_mol": {"298 K": 189, "500 K": 216, "700 K": 242}, "D3(BJ)_dispersion's_part_of_PBE0's_value_kJ_per_mol": -9.5}, "saddle_in_PBE0-D3(BJ)": {"imaginary_wavenumber_cm⁻¹": 1128, "breaking": [{"bond": "H–H", "length_Å": 1.012, "order": 0.45}, {"bond": "Ti–O", "length_Å": 2.049, "order": 0.45}], "forming": [{"bond": "O–H", "length_Å": 1.229, "order": 0.37}, {"bond": "Ti–H", "length_Å": 1.944, "order": 0.3}], "moving_hydrogen's_intrinsic_charge_e": 0.22, "centre's_intrinsic_charge_e": 1.43, "atoms_Å": "Ti 0.000 0.000 0.000; C 2.268 -3.356 0.920; C 2.062 -1.880 1.227; C 3.277 -1.069 0.801; C 1.773 -1.672 2.706; O 0.939 -1.452 0.479; H 3.131 -3.748 1.463; H 1.388 -3.932 1.211; H 2.436 -3.499 -0.148; H 4.164 -1.380 1.357; H 3.471 -1.210 -0.264; H 3.103 -0.008 0.985; H 0.892 -2.243 3.006; H 2.618 -2.000 3.316; H 1.588 -0.616 2.904; C -1.414 -3.409 -0.986; C -2.219 -2.336 -0.272; C -3.653 -2.316 -0.778; C -2.191 -2.560 1.235; O -1.641 -1.073 -0.594; H -1.823 -4.400 -0.778; H -1.443 -3.245 -2.065; H -0.376 -3.380 -0.656; H -4.226 -1.535 -0.275; H -3.670 -2.116 -1.851; H -4.144 -3.274 -0.595; H -2.743 -1.773 1.753; H -1.163 -2.563 1.598; H -2.650 -3.518 1.488; C 0.003 3.512 1.046; C 0.570 2.391 1.906; C -0.337 2.114 3.097; C 1.979 2.731 2.371; O 0.660 1.226 1.120; H 0.635 3.668 0.170; H -0.051 4.445 1.610; H -1.000 3.252 0.705; H 0.065 1.296 3.698; H -1.334 1.834 2.753; H -0.423 2.998 3.732; H 2.391 1.913 2.963; H 1.977 3.634 2.984; H 2.629 2.896 1.510; C 1.371 -1.094 -3.010; C 0.702 0.271 -2.956; C -0.626 0.250 -3.698; C 1.623 1.344 -3.517; O 0.438 0.610 -1.608; H 1.590 -1.372 -4.043; H 0.721 -1.855 -2.576; H 2.306 -1.080 -2.449; H -1.295 -0.484 -3.246; H -1.103 1.230 -3.642; H -0.476 -0.005 -4.749; H 2.559 1.368 -2.957; H 1.850 1.148 -4.567; H 1.149 2.323 -3.440; H -1.697 0.733 0.602; H -1.951 -0.107 0.098"}}, "rates": {"method": "Transition-state theory for this one path, with no tunnelling or recrossing, for a free precursor molecule in 100 Pa of the co-reactant. It's capped where the step or its reverse would outrun the collisions of hard spheres 5 Å across. It's the forward rate alone, in the high-pressure limit, so a small molecule at a reactor's pressure can be far slower, and a surface far faster. The rates aren't checked against measurements, and an error of 10 kJ/mol changes one 8-fold at 300 °C. The methods share their entropies, whose error can be tenfold too, and isn't in the spread.", "200 °C": {"log10_of_the_rate_per_s": {"ωB97M-V": -13.4, "PBE0-D3(BJ)": -12.3, "r²SCAN-D4": -12.5, "ωB97M(2)": -13.5}, "spread_across_methods_in_powers_of_ten": 1.2, "in_ωB97M-V": {"set_by": "the saddle", "ΔH_kJ_per_mol": 148, "log10_of_the_prefactor_of_exp(−ΔH/RT)_per_s": 2.9}}, "300 °C": {"log10_of_the_rate_per_s": {"ωB97M-V": -10.5, "PBE0-D3(BJ)": -9.6, "r²SCAN-D4": -9.7, "ωB97M(2)": -10.6}, "spread_across_methods_in_powers_of_ten": 1.0, "in_ωB97M-V": {"set_by": "the saddle", "ΔH_kJ_per_mol": 147, "log10_of_the_prefactor_of_exp(−ΔH/RT)_per_s": 2.9}}, "400 °C": {"log10_of_the_rate_per_s": {"ωB97M-V": -8.4, "PBE0-D3(BJ)": -7.6, "r²SCAN-D4": -7.7, "ωB97M(2)": -8.5}, "spread_across_methods_in_powers_of_ten": 0.8, "in_ωB97M-V": {"set_by": "the saddle", "ΔH_kJ_per_mol": 146, "log10_of_the_prefactor_of_exp(−ΔH/RT)_per_s": 3.0}}}, "species": [{"species": "Ti(OtBu)4", "name": "tetrakis(tert-butoxo)titanium", "formula": "C16H36O4Ti", "spin": "singlet", "starts_relaxed": {"by the learned potential": 48, "by DFT, until clearly higher": 2}, "in_PBE0-D3(BJ)": {"bonds_to_the_centre": [{"ligand": "OtBu", "count": 3, "distances_Å": {"Ti–O": 1.784}, "bond_order": 0.99, "relaxed_force_constant_N_per_m": 359, "ligand's_intrinsic_charge_e": -0.36}, {"ligand": "OtBu", "count": 1, "distances_Å": {"Ti–O": 1.801}, "bond_order": 0.95, "relaxed_force_constant_N_per_m": 336, "ligand's_intrinsic_charge_e": -0.38}], "angles_degrees": {"O–Ti–O": [108, 109, 110, 111]}, "centre's_charge_e": {"intrinsic": 1.48, "Bader": 2.32}, "dipole_moment_D": 1.62, "highest_filled_level_eV": -7.27, "orbital_gap_eV": 6.83, "zero_point_energy_kJ_per_mol": 1320.4, "entropy_at_298_K_J_per_mol_K": 778, "strongest_harmonic_infrared_bands_[cm⁻¹,km/mol]": [[1038, 605], [1048, 558], [1052, 402], [1215, 763], [3135, 497]], "atoms_Å": "Ti 0.000 0.000 0.000; C 2.161 -3.072 0.700; C 2.250 -1.683 1.317; C 3.409 -0.900 0.715; C 2.390 -1.777 2.829; O 1.049 -0.998 1.042; H 3.067 -3.646 0.899; H 1.310 -3.615 1.116; H 2.029 -2.996 -0.381; H 4.359 -1.404 0.902; H 3.273 -0.797 -0.363; H 3.454 0.100 1.150; H 1.535 -2.307 3.254; H 3.301 -2.311 3.103; H 2.428 -0.779 3.268; C -1.904 -3.122 -0.678; C -2.394 -1.944 0.153; C -3.822 -1.579 -0.224; C -2.292 -2.261 1.638; O -1.581 -0.828 -0.130; H -2.516 -4.008 -0.498; H -1.952 -2.881 -1.741; H -0.870 -3.360 -0.422; H -4.152 -0.713 0.353; H -3.879 -1.326 -1.284; H -4.502 -2.409 -0.026; H -2.638 -1.413 2.230; H -1.255 -2.468 1.907; H -2.900 -3.132 1.892; C -1.002 3.628 1.712; C -0.336 2.285 1.979; C -1.200 1.434 2.900; C 1.049 2.481 2.579; O -0.191 1.631 0.738; H -0.392 4.217 1.025; H -1.129 4.191 2.638; H -1.982 3.476 1.258; H -0.723 0.468 3.081; H -2.176 1.259 2.442; H -1.352 1.927 3.862; H 1.527 1.513 2.740; H 0.991 3.003 3.537; H 1.673 3.066 1.901; C 1.172 -1.611 -3.117; C 0.744 -0.156 -2.986; C -0.656 0.044 -3.550; C 1.740 0.760 -3.682; O 0.735 0.193 -1.620; H 1.207 -1.915 -4.165; H 0.469 -2.261 -2.593; H 2.164 -1.752 -2.685; H -1.372 -0.580 -3.012; H -0.961 1.086 -3.439; H -0.690 -0.218 -4.609; H 2.734 0.630 -3.252; H 1.791 0.540 -4.750; H 1.444 1.802 -3.554"}}, {"species": "H2", "name": "hydrogen", "formula": "H2", "smiles": "[H][H]", "spin": "singlet"}, {"species": "TiH(OtBu)3", "name": "tris(tert-butoxo)hydridotitanium", "formula": "C12H28O3Ti", "spin": "singlet", "starts_relaxed": {"by the learned potential": 48, "by DFT, until clearly higher": 2}, "in_PBE0-D3(BJ)": {"bonds_to_the_centre": [{"ligand": "H", "count": 1, "distances_Å": {"Ti–H": 1.707}, "bond_order": 0.84, "relaxed_force_constant_N_per_m": 169, "ligand's_intrinsic_charge_e": -0.32}, {"ligand": "OtBu", "count": 3, "distances_Å": {"Ti–O": 1.773}, "bond_order": 1.03, "relaxed_force_constant_N_per_m": 385, "ligand's_intrinsic_charge_e": -0.34}], "angles_degrees": {"H–Ti–O": [107], "O–Ti–O": [112]}, "centre's_charge_e": {"intrinsic": 1.33, "Bader": 2.18}, "dipole_moment_D": 3.2, "highest_filled_level_eV": -7.6, "orbital_gap_eV": 7.04, "zero_point_energy_kJ_per_mol": 1008.2, "entropy_at_298_K_J_per_mol_K": 643, "strongest_harmonic_infrared_bands_[cm⁻¹,km/mol]": [[667, 195], [1059, 1075], [1214, 473], [1728, 341], [3138, 261]], "atoms_Å": "Ti 0.000 0.000 0.000; H -1.642 -0.070 -0.461; C 1.845 -0.641 -3.627; C 1.958 -1.025 -2.160; C 3.307 -0.605 -1.594; C 1.735 -2.518 -1.970; O 0.951 -0.325 -1.461; H 0.861 -0.911 -4.012; H 1.978 0.435 -3.747; H 2.605 -1.154 -4.221; H 3.442 0.472 -1.700; H 4.122 -1.109 -2.116; H 3.367 -0.860 -0.534; H 1.771 -2.773 -0.909; H 2.499 -3.095 -2.494; H 0.756 -2.805 -2.358; C 2.192 -1.636 2.524; C 0.670 -1.656 2.519; C 0.148 -3.065 2.751; C 0.115 -0.692 3.558; O 0.230 -1.245 1.242; H 2.581 -2.300 1.750; H 2.582 -1.963 3.489; H 2.557 -0.625 2.329; H 0.530 -3.740 1.983; H -0.942 -3.074 2.705; H 0.460 -3.437 3.729; H -0.976 -0.697 3.531; H 0.459 0.323 3.352; H 0.439 -0.974 4.561; C 1.114 3.383 -0.752; C 0.997 2.847 0.667; C 0.223 3.812 1.551; C 2.373 2.562 1.252; O 0.277 1.633 0.632; H 0.122 3.560 -1.171; H 1.671 4.321 -0.768; H 1.630 2.660 -1.387; H -0.775 3.977 1.144; H 0.737 4.773 1.617; H 0.121 3.402 2.558; H 2.278 2.144 2.255; H 2.965 3.477 1.314; H 2.910 1.847 0.625"}}, {"species": "tBuOH", "name": "tert-butanol", "formula": "C4H10O", "smiles": "CC(C)(C)O", "spin": "singlet"}], "run_times": ["search over shapes, conformers and spins, with the learned potential OrbMol-v2, 4 runs (2 to 57 atoms): 10 to 612 s each on 4 vCPUs (AMD EPYC).", "PBE0-D3(BJ) relaxations and vibrations, in the DFT code (57 atoms): 736 s on 32 vCPUs (AMD EPYC).", "single points in four functionals, with PBE0's charges and bond orders, in the DFT code, 2 runs (57 to 59 atoms): 264 to 412 s each on 32 vCPUs (AMD EPYC).", "PBE0-D3(BJ) relaxations and vibrations, in the DFT code, 2 runs (2 to 15 atoms): 3 to 30 s each on 4 vCPUs (AMD EPYC).", "single points in four functionals, with PBE0's charges and bond orders, in the DFT code, 2 runs (2 to 15 atoms): 10 to 38 s each on 4 vCPUs (AMD EPYC).", "PBE0-D3(BJ) relaxations and vibrations, in the DFT code (44 atoms): 501 s on 16 vCPUs (AMD EPYC).", "single points in four functionals, with PBE0's charges and bond orders, in the DFT code (44 atoms): 249 s on 16 vCPUs (AMD EPYC).", "search for the saddle point, with the learned potential OrbMol-v2 (59 atoms): 3,342 s on 4 vCPUs (AMD EPYC).", "PBE0-D3(BJ) saddle search and vibrations, in the DFT code (59 atoms): 531 s on 32 vCPUs (AMD EPYC)."]}